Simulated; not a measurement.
{"formula": "CmRhIr", "space_group": "Imma", "property": "Mössbauer parameters", "of": {"nucleus": "193Ir"}, "method": {"name": "r²SCAN", "program": "dft", "known_error": "These runs use the DFT code's usual PAW data, as the ground state did."}, "notes": ["The hyperfine field rests on the calculated magnetic order, leaves out its orbital and dipolar parts, which can be as large, and isn't given as a value. It has hardly been tested at this nucleus, and may be several times off.", "Spin–orbit coupling is left out, which can move the gradients at and beside Cm and Ir. In our tests it moved some heavy elements' by next to nothing, and Bi's in Bi₂Se₃ by over half.", "The gradients are those of the magnetic state, whose order, uneven filling of the orbitals or slight distortion can give a site a gradient or an asymmetry that the structure's symmetry forbids.", "The remaining notes are on the crystal's structure and ground state.", "Nearly all the compounds of Cm from which the hull is built are copies of like elements' compounds, so a missing competing phase is likelier than usual.", "r²SCAN can choose the wrong magnetic order in a metal."], "values": {"sites": {"Ir": {"isomer_shift_mm_per_s": 1.3, "quadrupole_splitting_mm_per_s": -3.29, "Vzz_1e21_V_per_m2": -21.2, "asymmetry": 0.17, "Vzz_axis": "at 31° to its shortest bond (to Ir)", "contact_hyperfine_field_T": null}}}, "structure": {"cell": {"a": 5.345, "b": 5.341, "c": 7.59}, "sites": [["Cm", "4e", 0, 0.25, 0.624], ["Rh", "4a", 0, 0, 0], ["Ir", "4c", 0.25, 0.25, 0.25]], "relaxed_in": "r²SCAN", "starting_structure": "a guess, made by putting other elements into another crystal's structure, with its cell estimated from like compounds, by learned potentials and a fit to DFT's volumes"}, "ground_state": {"method": "r²SCAN", "program": "dft", "energy_above_hull_meV_per_atom": 0, "magnetic_order": "ferromagnetic"}, "notes_on_the_results": {"notes": ["The parameters are for atoms at rest. Velocities are for the γ ray of 73 keV. The splitting has the sign of eQVzz, for the ground level's tabulated quadrupole moment Q of +751 mb (Stone, IAEA, INDC(NDS)-0833, 2021).", "At Ir the calculation gives a contact hyperfine field of −52.0 T, counted as positive along the crystal's net spin moment.", "By Löwdin's projections in the DFT code, Ir's d orbitals hold 7.94 electrons, and dxy + dx²−y² − (dxz + dyz)/2 − dz² is +0.22, with z along the axis of Vzz. These counts move charge from anions to cations, so they compare only between sites with like neighbours, and to about 0.03 electron. A positive imbalance makes Vzz more positive, but uneven p orbitals, which aren't counted, often outweigh it.", "The isomer shift is against Ir metal, from the density at the nucleus by a straight line that is fitted to the measured shifts of 7 sites. So few sites make the known error itself unsure, and five of them are complex ions, which we calculated in salts of our own choice."]}, "run_times": {"this_property": ["r²SCAN single point with electric field gradients (6 atoms, 15×15×15 k-mesh, spin-polarised): 90 s on 16 vCPUs (Intel Xeon).", "r²SCAN single point with electric field gradients on a coarser k-mesh as a check (6 atoms, 12×12×12 k-mesh, spin-polarised): 2.4 min on 4 vCPUs (Intel Xeon).", "r²SCAN single point (6 atoms, 10×10×10 k-mesh, spin-polarised): 48 s on 16 vCPUs (Intel Xeon).", "Together these used 46 vCPU-minutes."]}}